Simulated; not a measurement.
{"property": "energy of a planar fault", "host": "Hf", "host_structure": "hcp", "fault": "inclusion of four cubically stacked layers on (0 0 0 1)", "series": ["The inclusion of four cubically stacked layers on (0 0 0 1) in hcp crystals", "Planar faults in hcp Hf"], "definition": "The energy is the excess over the perfect crystal, for each unit of the fault's area. The energy is the whole inclusion's, with both its faces.", "method": "r²SCAN, with plane waves and PAW, in a periodic cell of 12 atoms with no vacuum, and one fault in its 30 Å. The stacking defines the structure, so none was searched for. The atoms and the cell relaxed along the normal, keeping the threefold symmetry. The plane waves faded out smoothly about a cutoff of 330 eV, with Gaussian smearing of 0.2 eV, and energies are taken to zero width. It was relaxed on 19×19×2 (generalised) k-points, and its energy is on 35×35×4 (generalised). The DFT code's search for lower electronic states ran on each final structure, and included magnetic ones. PBEsol, RPBE and LDA repeated it as single points on r²SCAN's structures, at 300, 300 and 300 eV. The structures were scaled by 0.989 for PBEsol, 1.012 for RPBE and 0.977 for LDA, which brings the pure host to that functional's own volume. There is no spin–orbit coupling, and no vibration or temperature. Neighbours are listed out to 3.81 Å, or to 1.22 times the nearest one's distance if that is more.", "known_errors": "Against measured intrinsic faults in eight fcc metals, three of them from compilations, the median error was 7% (11 mJ/m²) in r²SCAN, 9% in PBEsol and 21% in RPBE. Other stackings weren't checked, nor any hcp metal but Co. Cells half as long again moved 14 faults' energies by 1.2 mJ/m² (0.5%) on average, and at most by 9 (2.5%). A metal's expansion is an estimate, corrected by the finer mesh's stress and a guessed stiffness, and can differ by 0.05 Å from its relaxed structure's.", "fault_energy_mJ_per_m2": {"r2SCAN": 665, "PBEsol": 593, "RPBE": 560, "LDA": 589}, "agreement": "The methods agree on the sign. They span 105, or 17% of their mean size.", "at_the_fault_r2SCAN": {"energy_for_each_cell_of_the_plane_meV": 367.9, "area_of_that_cell_ang2": 8.86, "on_the_coarser_mesh_mJ_per_m2": 664, "expansion_along_the_normal_ang": 0.2, "before_relaxing_mJ_per_m2": 693, "layers_by_cubic_or_hexagonal_stacking": "hhhhcccchhhh", "nearest_inequivalent_atoms": [{"element": "Hf", "height_ang": -3.86, "stacking": "cubic", "neighbours_ang": "3 Hf at 3.141, 3 Hf at 3.161, 6 Hf at 3.199"}, {"element": "Hf", "height_ang": -1.29, "stacking": "cubic", "neighbours_ang": "3 Hf at 3.161, 3 Hf at 3.173, 6 Hf at 3.199"}]}, "perfect_crystal_r2SCAN": {"space_group": "P6_3/mmc (194)", "unstrained_cell_to_which_the_indices_refer": {"a_ang": 3.198, "b_ang": 3.198, "c_ang": 5.047, "alpha": 90.0, "beta": 90.0, "gamma": 120.0}, "bulk_modulus_at_fixed_shape_and_sites_GPa": 110, "atoms": [{"element": "Hf", "neighbours_ang": "6 Hf at 3.127, 6 Hf at 3.199"}]}, "structure_r2SCAN": {"space_group": "R-3m (166)", "cell_ang": [[3.199, 0.0, 0.0], [1.599, 2.77, 0.0], [-1.599, 0.923, 30.479]], "atoms_ang": ["Hf 0.000 0.000 -0.100", "Hf 3.199 1.847 2.428", "Hf 1.599 2.770 4.945", "Hf 3.199 1.847 7.482", "Hf 1.599 2.770 10.023", "Hf 1.599 0.923 12.589", "Hf 0.000 1.847 15.170", "Hf 1.599 2.770 17.736", "Hf 1.599 0.923 20.276", "Hf 1.599 2.770 22.813", "Hf 1.599 0.923 25.330", "Hf 1.599 2.770 27.858"]}, "run_times": ["r²SCAN relaxation of the perfect crystal, in the DFT code (2 atoms): 20 s on 8 vCPUs (AMD EPYC).", "r²SCAN relaxation of a fault, with single points of it and of the perfect crystal, in the DFT code (12 atoms): 273 s on 16 vCPUs (AMD EPYC).", "PBEsol search for the perfect crystal's volume, in the DFT code (2 atoms): 12 s on 8 vCPUs (Intel Xeon).", "PBEsol single points on r²SCAN's structures, in the DFT code (12 atoms): 191 s on 16 vCPUs (Intel Xeon).", "RPBE search for the perfect crystal's volume, in the DFT code (2 atoms): 15 s on 8 vCPUs (Intel Xeon).", "RPBE single points on r²SCAN's structures, in the DFT code (12 atoms): 94 s on 16 vCPUs (AMD EPYC).", "LDA search for the perfect crystal's volume, in the DFT code (2 atoms): 11 s on 8 vCPUs (Intel Xeon).", "LDA single points on r²SCAN's structures, in the DFT code (12 atoms): 78 s on 16 vCPUs (AMD EPYC)."]}